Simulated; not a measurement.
{"formula": "CaTaO2N", "space_group": "Pmc2_1", "property": "surface energy and band edges", "of": {"face": "(0 1 0)", "termination": "2 O, with O at 0.64 Å beneath it as cut"}, "method": {"name": "r²SCAN on a slab, with HSE06 for the band edges that are marked so", "program": "dft", "known_error": "In our tests on ten faces, ionisation energies were on average 0.4 eV off in HSE06 and 0.8 in r²SCAN, and up to 1.1 and 1.7 too low (MgO), and seven faces' affinities 0.3 and 0.4 eV off on average, and up to 0.9 and 1.2; the surface energy is untested."}, "notes": ["The cut breaks 13.6 Ca–O (2.32 to 2.66 Å) and 9.1 Ta–O (2.03 Å) bonds per nm², for the two new faces together.", "The slab is bare and stoichiometric. A learned potential (PET-OMat) chose its cut and starting positions, from which r²SCAN relaxed it, with its middle held. A reconstruction may have been missed.", "The values leave out spin–orbit coupling.", "The remaining notes are on the crystal's structure and ground state.", "The gap in r²SCAN is typically 20 to 30% too narrow, by our tests."], "caution": "Some of these results are doubtful; see the notes after them.", "structure": {"cell": {"a": 7.788, "b": 5.559, "c": 5.667}, "sites": [["Ca", "2a", 0, 0.2352, 0], ["Ca", "2b", 0.5, 0.2565, 0.0825], ["Ta", "4c", 0.2543, 0.2645, 0.5469], ["O", "2a", 0, 0.329, 0.5475], ["O", "2b", 0.5, 0.1531, 0.5026], ["O", "4c", 0.2034, 0.0378, 0.2348], ["N", "4c", 0.2953, 0.4643, 0.8154]], "relaxed_in": "r²SCAN", "starting_structure": "a calculated one from the Materials Project", "slab": {"atoms": 60, "thickness_A": 16.7, "surface_cell": {"a": 5.67, "b": 7.79, "gamma": 90.0}}}, "values": {"surface_energy_J_per_m2": 1.28, "ionisation_energy_eV": 5.17, "electron_affinity_eV": 3.16, "ionisation_energy_hse06_eV": 5.62, "electron_affinity_hse06_eV": 2.94, "gap_at_face_eV": 2.01, "tensile_surface_stress_averaged_over_directions_N_per_m": 2.0, "outer_atoms_move_out_from_slab_middle_A": {"O": -0.24}}, "ground_state": {"method": "r²SCAN", "program": "dft", "energy_above_hull_meV_per_atom": 1, "magnetic_order": "none"}, "notes_on_the_results": {"notes": ["The surface energy isn't converged with thickness: a thinner slab gives 1.16 J/m².", "The surface stress isn't converged with thickness: a thinner slab gives 1.7 N/m.", "The remaining notes are on the crystal's structure and ground state.", "Learned potentials relaxed some other structures of this formula and put them higher, and DFT didn't calculate them, so one may still be lower."]}, "run_times": {"this_property": ["The learned potential PET-OMat, first guess at the structure, which DFT may not use (20 atoms): 19 s on 4 vCPUs (AMD EPYC).", "The learned potential PET-OMat, screening and relaxations of candidate slabs, 4 runs (at most 128 atoms): from 1.9 min (1 face) to 16 min (12 faces) on 16 vCPUs (AMD EPYC), summing to 26 min.", "r²SCAN relaxation in a fixed cell (40 atoms, 9 k-points, cell with vacuum, 6 steps): 50 s on 4 vCPUs (AMD EPYC 9R45).", "r²SCAN single point, 2 runs: 18 s (20 atoms, 60 k-points) and 41 s (40 atoms, 12 k-points, cell with vacuum) on 4 vCPUs (Intel Xeon 6975P-C).", "r²SCAN relaxation in a fixed cell, 11 runs (cell with vacuum): from 31 s (40 atoms, 9 k-points, 7 steps) to 2.0 min (100 atoms, 6 k-points, 9 steps) on 16 vCPUs (Intel Xeon), summing to 10 min.", "r²SCAN single point, 16 runs (cell with vacuum): from 24 s (60 atoms, 6 k-points) to 1.9 min (100 atoms, 12 k-points) on 16 vCPUs (Intel Xeon), summing to 13 min.", "r²SCAN single point, 7 runs: from 27 s (20 atoms, 63 k-points) to 58 s (40 atoms, 9 k-points, cell with vacuum) on 4 vCPUs (Intel Xeon), summing to 4.8 min.", "r²SCAN single point with band energies, 6 runs (cell with vacuum): from 68 s (60 atoms, 12 k-points, bands at 22 k-points) to 5.0 min (100 atoms, 12 k-points, bands at 18 k-points) on 16 vCPUs (Intel Xeon), summing to 16 min.", "r²SCAN single point with band energies, 2 runs (20 atoms, bands at 1 k-point): 14 s (32 k-points) and 15 s (36 k-points) on 4 vCPUs (Intel Xeon).", "HSE06 single point with band energies (20 atoms, 32 k-points, bands at 1 k-point): 30 s on 16 vCPUs (AMD EPYC).", "HSE06 single point, 6 runs (cell with vacuum): from 64 s (40 atoms, 9 k-points) to 3.6 min (60 atoms, 6 k-points) on 16 vCPUs (Intel Xeon), summing to 11 min.", "Together these used 21 vCPU-hours.", "These runs were for 7 cuts of its faces together."]}}